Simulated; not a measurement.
{"material": "amorphous La₂Hf₂O₇", "defect": "W in place of Hf", "method": "These results are calculated by density functional theory, in the hybrid HSE06 unless a key names another functional. The film is modelled by 6 periodic cells, with no surface, which were chosen from 8 for a low energy and a wide gap. First the learned potential PET-MAD-S 1.6 quenched them from the melt at about 80 K/ps, with springs to keep hot anions from pairing. r²SCAN then aged each by keeping whichever of over 100 local disturbances lowered it, and r²SCAN+rVV10 relaxed it to zero stress. Plain r²SCAN then relaxed its atoms once more. Each site is a random Hf atom of a cell. The film only relaxes about the defect, and isn't melted or annealed with it, so an impurity that was there during growth may be bonded otherwise. Our plane-wave PAW DFT code relaxed each charge at fixed volume and spin, first in r²SCAN (500 eV) from distorted starts and from the neighbouring charges' structures, and then in HSE06 (450 eV) from the best of those, at Γ. Spin–orbit coupling and zero-point motion are left out. Charged cells have Kumagai and Oba's correction, and vertical levels that of Gake et al., both in our own code, with the film's dielectric constants from perturbation theory in r²SCAN, at Γ in one to three of its cells.", "known_error": "In our tests, mostly on vacancies, H and main-group guests in oxides and nitrides, a site's thermodynamic level in HSE06 moved by 0.05 eV in VASP at the same structures (root mean square), by 0.2 in a cell four times as large, and by 0.2 with 60% more starts, which moved a mean of six sites by 0.1. Most hardly moved, and a few by 1 eV or more. Those starts moved HSE06's vertical levels by 0.4 eV, and formation energies in both HSE06 and r²SCAN by 0.2, apart from two sites in Si₃N₄. Where we compared them, HSE06's gaps of such cells lay from about 1.5 eV under measured ones (SiO₂ and AlN) to about 1 over (Nb₂O₅), so whether a level near an edge is in a real film's gap isn't settled.", "check_against_measurements": "In HSE06, eleven vertical levels in amorphous oxides were 0.9 eV from measured absorption, photoemission and detrapping energies (root mean square), which misses our bar of 0.6, though an absorption also has the attraction that these leave out. The error in a change was 1.2 eV, against 2.1 for predicting none. HSE06's thermodynamic levels in two silicate glasses failed against redox potentials in melts: under 80% of pairs were in order, and changes were worse than predicting none. A melt compensates each charge and these cells don't, and the errors follow the defect's charge, by about 1 eV for each unit.", "definitions": "A level is the Fermi level at which two relaxed charges are equal in energy, whatever barrier lies between them. A vertical level keeps the atoms of its first charge, and has no attraction between electron and hole. Each method's edges are its own highest filled and lowest empty levels of the same cell with nothing added. They can be tail states, and they and the film's own traps can lie on the miscoordinated atoms that a fast quench leaves. U is the level at which a charge gains an electron less that at which it loses one. It is given only at sites where every carrier is on or beside the defect, and the spin on the W changes in both steps with no bond between anions made or broken, so its mean needn't be the difference of the mean levels. A carrier counts as spread if under about half of it lies in a sphere of 15 atoms' volume. So small a cell can't hold a shallow, hydrogen-like state. A state with no unpaired electron is spin-restricted. Each method has its own state of each charge, which is the lowest that it found, except that one with a spread carrier has to be 0.7 eV lower to count, and one with a carrier trapped elsewhere 0.5 eV. Charges that weren't tried can be lower, as the film itself can trap further carriers. A bond is any contact within 0.45 Å of the covalent radii's sum that no third atom bridges at over 80°. Formation energies have the Fermi level at the method's own valence edge, and exchange atoms with bcc W and hcp Hf. They leave out what the glass itself gained, where undoing the defect shows a gain. If the W held all the change, its formal valence would be the charge plus 4. An atom's spin or share is that in its Voronoi cell.", "charges_tried": ["+2", "+1", "0", "−1"], "site": "2 of 6", "place_angstrom": [10.89, 9.5, 9.53], "bonds_of_the_Hf_that_was_there_in_r2scan": "O at 2.02, O at 2.05, O at 2.07, O at 2.10, O at 2.13, O at 2.15 Å", "the_host_cells_atoms_by_number_of_bonds_in_r2scan": {"Hf": {"5": 1, "6": 17, "7": 2}, "La": {"6": 1, "7": 10, "8": 9}, "O": {"3": 13, "4": 55, "5": 2}}, "structure_before_relaxing_made_from_the_r2scan_host": {"lattice_angstrom": [[11.857, -0.414, -0.099], [-0.416, 11.596, -0.217], [-0.102, -0.222, 11.508]], "positions_angstrom": {"Hf1": [1.47, 8.93, 4.31], "Hf2": [7.55, 11.41, 9.26], "Hf3": [2.29, 0.39, 5.08], "Hf4": [8.25, 9.56, 6.83], "Hf5": [4.91, 8.23, 5.99], "Hf6": [11.11, 3.63, 7.07], "Hf7": [2.68, 2.45, 7.59], "Hf8": [8.72, 3.78, 10.34], "Hf9": [5.84, 8.78, 2.05], "Hf10": [3.91, 6.33, 3.32], "Hf11": [2.47, 0.66, 10.66], "Hf12": [2.04, 5.89, 6.21], "Hf13": [1.35, 3.38, 4.1], "Hf14": [3.97, 5.89, 11.33], "Hf15": [1.48, 6.65, 9.42], "Hf16": [10.26, 7.0, 11.41], "Hf17": [7.69, -0.51, 4.3], "Hf18": [4.22, 3.43, 1.7], "Hf19": [9.77, 8.72, 3.21], "La20": [5.21, -0.06, 6.84], "La21": [10.74, 7.18, 7.08], "La22": [10.96, 1.38, 10.07], "La23": [7.7, 6.03, 5.31], "La24": [7.95, 2.4, 7.23], "La25": [4.32, 0.1, 2.28], "La26": [1.73, 8.95, 0.97], "La27": [7.31, 5.66, 1.47], "La28": [10.96, 5.64, 3.89], "La29": [11.07, 0.12, 6.3], "La30": [4.85, 9.31, 10.22], "La31": [5.19, 2.8, 4.82], "La32": [0.51, 0.69, 2.02], "La33": [8.5, 10.74, 0.86], "La34": [9.25, 2.46, 13.62], "La35": [2.11, 9.68, 7.72], "La36": [7.42, 7.18, 9.24], "La37": [0.96, 4.46, 0.63], "La38": [5.74, 2.06, 10.44], "La39": [5.1, 4.9, 7.87], "O40": [9.47, 7.31, 1.72], "O41": [0.18, 6.56, 11.34], "O42": [2.83, 4.45, 7.37], "O43": [2.36, 5.15, 4.14], "O44": [7.68, 3.36, 12.08], "O45": [3.18, 9.29, 5.47], "O46": [6.01, 6.85, 7.01], "O47": [8.44, 7.58, 7.09], "O48": [0.46, 4.56, 5.57], "O49": [6.06, 12.42, 8.31], "O50": [9.37, 10.76, 10.06], "O51": [0.77, 7.41, 5.57], "O52": [10.29, 9.56, 7.52], "O53": [0.75, -0.14, 9.64], "O54": [4.74, 2.51, 7.17], "O55": [2.75, 0.4, 7.08], "O56": [2.85, 7.63, 10.77], "O57": [10.05, 2.2, 6.11], "O58": [8.96, -0.02, 7.62], "O59": [8.43, 0.64, 2.88], "O60": [0.64, 10.4, 5.58], "O61": [9.88, 5.11, 6.14], "O62": [6.47, 9.71, 5.75], "O63": [8.68, 4.9, 3.2], "O64": [0.57, 1.38, 4.38], "O65": [9.73, 7.69, 9.58], "O66": [5.12, 4.34, 0.11], "O67": [0.5, 8.48, 9.04], "O68": [8.51, 1.71, 10.03], "O69": [-0.65, 9.48, 0.07], "O70": [7.18, 9.48, 8.64], "O71": [-0.2, 3.97, 2.82], "O72": [-0.09, 8.36, 3.09], "O73": [9.03, 10.28, 4.98], "O74": [2.38, 5.06, 10.33], "O75": [3.85, 6.52, 5.47], "O76": [6.32, 11.29, 10.86], "O77": [8.59, 5.75, 10.93], "O78": [9.68, 7.43, 4.75], "O79": [12.14, 5.31, 7.94], "O80": [10.36, 10.38, 2.35], "O81": [3.57, -0.82, 9.81], "O82": [5.65, 10.54, 3.06], "O83": [0.52, 2.46, 7.78], "O84": [4.5, 9.31, 7.7], "O85": [6.87, 8.73, 0.28], "O86": [2.62, 2.49, 5.44], "O87": [9.87, 3.48, 8.65], "O88": [2.58, 7.15, 7.83], "O89": [4.27, 9.59, 1.01], "O90": [10.33, 0.79, 12.39], "O91": [1.82, 11.26, 0.56], "O92": [6.94, 0.99, 5.46], "O93": [1.8, 10.71, 3.19], "O94": [10.45, 3.43, 11.41], "O95": [7.0, 3.92, 9.13], "O96": [7.82, 9.27, 2.79], "O97": [5.08, 6.91, 1.48], "O98": [4.06, 1.74, 0.41], "O99": [5.15, 4.68, 3.15], "O100": [6.73, 4.14, 6.11], "O101": [5.57, 7.63, 3.92], "O102": [2.45, 2.71, 2.51], "O103": [5.44, 2.16, 2.59], "O104": [2.64, 7.91, 2.95], "O105": [3.31, 2.07, 9.43], "O106": [3.05, 5.3, 1.53], "O107": [5.27, 6.45, 9.89], "O108": [12.99, 1.82, -0.18], "O109": [3.8, 12.15, 4.46], "W110": [10.89, 9.5, 9.53]}}, "gap_in_hse06_ev": 5.18, "gap_in_r2scan_ev": 4.05, "levels": [{"charges": "+2/+1", "above_valence_edge_in_hse06_ev": 3.01, "below_conduction_edge_in_hse06_ev": 2.17, "above_valence_edge_in_r2scan_ev": 2.39}, {"charges": "+1/0", "above_valence_edge_in_hse06_ev": 3.49, "below_conduction_edge_in_hse06_ev": 1.7, "above_valence_edge_in_r2scan_ev": 2.8}, {"charges": "0/−1", "above_valence_edge_in_hse06_ev": 4.01, "below_conduction_edge_in_hse06_ev": 1.17, "above_valence_edge_in_r2scan_ev": 3.24}], "vertical_levels": [{"from_charge": "+2", "to_charge": "+1", "above_valence_edge_in_hse06_ev": 4.1, "below_conduction_edge_in_hse06_ev": 1.09}, {"from_charge": "+1", "to_charge": "+2", "above_valence_edge_in_hse06_ev": 1.91, "below_conduction_edge_in_hse06_ev": 3.28}, {"from_charge": "+1", "to_charge": "0", "above_valence_edge_in_hse06_ev": 4.57, "below_conduction_edge_in_hse06_ev": 0.61}, {"from_charge": "0", "to_charge": "+1", "above_valence_edge_in_hse06_ev": 2.41, "below_conduction_edge_in_hse06_ev": 2.78}, {"from_charge": "0", "to_charge": "−1", "above_valence_edge_in_hse06_ev": 5.12, "below_conduction_edge_in_hse06_ev": 0.06}, {"from_charge": "−1", "to_charge": "0", "above_valence_edge_in_hse06_ev": 2.85, "below_conduction_edge_in_hse06_ev": 2.33}], "u_by_charge_in_hse06_ev": {"+1": 0.48, "0": 0.53}, "states_in_hse06": [{"charge": "+2", "unpaired_electrons": 0, "lowest_of_the_charges_tried_at_fermi_levels": "below 3.01 eV", "formation_energy_in_r2scan_ev": 0.73, "correction_included_in_hse06_ev": 0.17, "bonds_of_the_added_W": "O at 1.82, O at 1.89, O at 1.90, O at 1.90, O at 1.99, O at 2.04 Å", "unpaired_electrons_tried_in_either_method": [0], "starts": {"HSE06": 1, "r²SCAN": 6}, "largest_force_ev_per_angstrom": 0.014, "relaxed_positions_of_atoms_that_moved_over_0.15_angstrom": {"O50": [9.45, 10.61, 10.01], "O52": [10.34, 9.55, 7.7], "O53": [0.65, -0.34, 9.73], "O69": [-0.61, 9.54, -0.1]}}, {"charge": "+1", "unpaired_electrons": 1, "carriers": "on or beside the defect", "lowest_of_the_charges_tried_at_fermi_levels": "above 3.01 eV and below 3.49 eV", "formation_energy_in_r2scan_ev": 3.12, "correction_included_in_hse06_ev": 0.01, "bonds_of_the_added_W": "O at 1.90, O at 1.91, O at 1.95, O at 2.00, O at 2.04, O at 2.08 Å", "atoms_with_most_spin": [{"atom": "W110", "spin": 0.69}, {"atom": "O53", "spin": 0.1, "from_the_added_atom_angstrom": 1.9, "bonds": "W at 1.95, Hf at 2.21, La at 2.56, La at 3.08 Å"}], "unpaired_electrons_tried_in_either_method": [1], "starts": {"HSE06": 1, "r²SCAN": 6}, "largest_force_ev_per_angstrom": 0.007, "relaxed_positions_of_atoms_that_moved_over_0.15_angstrom": {"O52": [10.34, 9.57, 7.68], "O69": [-0.62, 9.53, -0.11]}}, {"charge": "0", "unpaired_electrons": 2, "carriers": "on or beside the defect", "lowest_of_the_charges_tried_at_fermi_levels": "above 3.49 eV and below 4.01 eV", "formation_energy_in_r2scan_ev": 5.93, "bonds_of_the_added_W": "O at 1.96, O at 2.01, O at 2.02, O at 2.08, O at 2.09, O at 2.10 Å", "atoms_with_most_spin": [{"atom": "W110", "spin": 1.41}, {"atom": "O50", "spin": 0.1, "from_the_added_atom_angstrom": 2.1, "bonds": "Hf at 2.07, W at 2.09, La at 2.46, La at 2.50 Å"}], "unpaired_electrons_tried_in_either_method": [0, 2], "starts": {"HSE06": 1, "r²SCAN": 8}, "largest_force_ev_per_angstrom": 0.025}, {"charge": "−1", "unpaired_electrons": 3, "carriers": "on or beside the defect", "lowest_of_the_charges_tried_at_fermi_levels": "above 4.01 eV", "formation_energy_in_r2scan_ev": 9.17, "correction_included_in_hse06_ev": 0.13, "bonds_of_the_added_W": "O at 2.10, O at 2.10, O at 2.11, O at 2.12, O at 2.13, O at 2.16 Å", "atoms_with_most_spin": [{"atom": "W110", "spin": 2.13}, {"atom": "O53", "spin": 0.15, "from_the_added_atom_angstrom": 2.1, "bonds": "Hf at 2.08, W at 2.13, La at 2.50, La at 2.98 Å"}, {"atom": "O50", "spin": 0.12, "from_the_added_atom_angstrom": 2.1, "bonds": "Hf at 2.06, W at 2.11, La at 2.46, La at 2.47 Å"}, {"atom": "O52", "spin": 0.11, "from_the_added_atom_angstrom": 2.2, "bonds": "Hf at 2.12, W at 2.16, La at 2.44, La at 2.50 Å"}], "other_minima": [{"uncorrected_energy_over_this_in_hse06_ev": 0.57, "unpaired_electrons": 1}], "unpaired_electrons_tried_in_either_method": [1, 3], "starts": {"HSE06": 2, "r²SCAN": 9}, "largest_force_ev_per_angstrom": 0.019}]}